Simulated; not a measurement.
{"formula": "Na6WP4", "space_group": "P6_3mc", "property": "lattice thermal conductivity", "of": {"temperature_K": 600}, "method": {"name": "the phonons' Boltzmann equation with three-phonon, four-phonon and isotope scattering, and wave-like tunnelling between branches, on forces from r²SCAN", "program": "The DFT code, phono3py 4.13 and FourPhonon 1.3, with our own scripts for the force constants", "known_error": "In our test of r²SCAN near 300 K on 7 crystals with such strongly damped phonons, it was typically a factor of 1.4 from the measured value, and mostly too low."}, "notes": ["The crystal is taken as perfectly ordered, and any mixing of its elements on one kind of site, as in a solid solution, would usually lower the conductivity, and greatly if their masses differ widely.", "The conductivity is a mean over directions, for the perfect lattice as it is at 0 K, whether or not that survives to this temperature.", "The force constants were fitted to the forces in 64 randomly displaced supercells, with Born charges found by perturbation theory with r²SCAN.", "The strongest bonds set the cubic forces' share, which says little of a loosely held atom.", "The carriers' medians are weighted by the heat that each mode carries, and that of the free path needn't be the product of the other two. These medians follow whichever modes still carry the heat, so more scattering can raise them.", "Branches are counted from the lowest at each wavevector.", "The phonons' mesh has 343 wavevectors, and a listed mode's share of the heat is that of all its equivalent wavevectors together. The modes nearest Γ also stand for the longer waves that the mesh misses, so their shares, and those of the lowest frequencies, depend on the mesh.", "Tunnelling between branches is in the conductivity, and is left out of the shares of the heat and of the medians.", "An element's sites are numbered in the order in which the structure lists them.", "Wavevectors q are in the reciprocal axes of the conventional cell.", "The values leave out spin–orbit coupling.", "The remaining notes are on the crystal's structure and ground state.", "The gap in r²SCAN is typically 20 to 30% too narrow, by our tests."], "caution": "Some of these results are doubtful; see the notes after them.", "values": {"conductivity_W_per_m_K": 1.1, "conductivity_by_axis_W_per_m_K": {"a": 1.0, "b": 1.0, "c": 1.2}, "isotopically_pure_conductivity_W_per_m_K": 1.1, "conductivity_in_100_nm_grains_W_per_m_K": 0.91, "conductivity_by_axis_within_one_100_nm_grain_W_per_m_K": {"a": 0.86, "b": 0.86, "c": 1.0}, "frequency_below_which_heat_is_carried_in_100_nm_grains_cm-1": {"50%": 42, "90%": 109}, "percent_of_heat_by_the_lowest_three_branches_in_100_nm_grains": 73, "lattice_thermal_diffusivity_mm2_per_s": 0.61, "isochoric_heat_capacity_MJ_per_m3_K": 1.74, "heat_carriers": {"median_free_path_nm": 14, "median_speed_km_per_s": 2.3, "median_lifetime_ps": 5.3, "percent_of_heat_capacity_that_carries_half_the_heat": 0.62}, "frequency_below_which_heat_is_carried_cm-1": {"50%": 38, "90%": 94}, "percent_of_heat_by_frequency_cm-1": {"0 to 20": 12, "20 to 40": 42, "40 to 60": 21, "60 to 80": 10, "80 to 100": 6, "100 to 120": 1, "120 to 140": 2, "140 to 160": 2, "over 160": 4}, "percent_of_heat_by_branch": {"1": 26, "2": 25, "3": 27, "4": 4, "5": 2, "6": 2, "7 to 66": 14}, "modes_that_carry_the_most_heat": [{"branch": 3, "at": "q = (1/7, 0, 0)", "equivalent_wavevectors": 6, "frequency_cm-1": 26, "speed_km_per_s": 4.3, "lifetime_ps": 12, "percent_of_heat": 6.8}, {"branch": 3, "at": "q = (1/7, 0, 1/7)", "equivalent_wavevectors": 12, "frequency_cm-1": 38, "speed_km_per_s": 3.9, "lifetime_ps": 6.2, "percent_of_heat": 5.5}, {"branch": 1, "at": "q = (1/7, 0, 1/7)", "equivalent_wavevectors": 12, "frequency_cm-1": 22, "speed_km_per_s": 2.3, "lifetime_ps": 17, "percent_of_heat": 5.4}, {"branch": 1, "at": "q = (1/7, 0, 0)", "equivalent_wavevectors": 6, "frequency_cm-1": 14, "speed_km_per_s": 2.4, "lifetime_ps": 27, "percent_of_heat": 4.6}, {"branch": 2, "at": "q = (1/7, 0, 0)", "equivalent_wavevectors": 6, "frequency_cm-1": 15, "speed_km_per_s": 2.3, "lifetime_ps": 27, "percent_of_heat": 4.3}, {"branch": 2, "at": "q = (1/7, 0, 1/7)", "equivalent_wavevectors": 12, "frequency_cm-1": 22, "speed_km_per_s": 2.4, "lifetime_ps": 13, "percent_of_heat": 4.2}, {"branch": 3, "at": "q = (0, 0, 1/7)", "equivalent_wavevectors": 2, "frequency_cm-1": 28, "speed_km_per_s": 4.0, "lifetime_ps": 14, "percent_of_heat": 3.0}, {"branch": 3, "at": "q = (1/7, 1/7, 1/7)", "equivalent_wavevectors": 12, "frequency_cm-1": 51, "speed_km_per_s": 3.4, "lifetime_ps": 4.1, "percent_of_heat": 2.2}], "heat_capacity_weighted_anharmonic_linewidth_percent_of_frequency": 5.3, "cubic_forces_at_classical_thermal_displacements_percent_of_harmonic": 30, "four_phonon_percent_of_heat_carrying_phonons_scattering": 11, "tunnelling_percent_of_conductivity": 25}, "structure": {"cell": {"a": 9.117, "c": 7.142}, "sites": [["Na", "6c", 0.1477, 0.8523, 0], ["Na", "6c", 0.4676, 0.5324, 0.3228], ["W", "2b", "1/3", "2/3", 0.7107], ["P", "2b", "1/3", "2/3", 0.0329], ["P", "6c", 0.1946, 0.8054, 0.6083]], "relaxed_in": "r²SCAN", "starting_structure": "a calculated one from the Materials Project"}, "ground_state": {"method": "r²SCAN", "program": "dft", "energy_above_hull_meV_per_atom": 0, "magnetic_order": "none"}, "notes_on_the_results": {"notes": ["The conductivity would be 10% higher without four-phonon scattering, and unchanged in the relaxation-time approximation.", "Our own correction for the longest sound waves, which phono3py's mesh samples poorly, gives 12% of the conductivity.", "The grains' walls are taken to scatter every phonon. The conductivity in grains includes 0.27 W/(m K) of tunnelling, which was calculated again with the walls' scattering added to the modes' widths. The values by axis within one grain include tunnelling.", "Tunnelling isn't calculated again for the mean values without four-phonon scattering and with one isotope of each element, but is held at 0.27 W/(m K).", "By the fitted force constants, the lowest optical mode at Γ is 81 cm⁻¹, moving the atoms mostly along c, with 65% of its kinetic energy on W, 25% on P (15% on P2) and 10% on Na; and the lowest mode of the waves that double the cell, at M, is 38 cm⁻¹, moving the atoms mostly perpendicular to c, with 47% of its kinetic energy on W, 28% on P (20% on P2) and 25% on Na (14% on Na2 and 12% on Na1). Under 40 cm⁻¹ the fit can be off by tens of cm⁻¹, and can hide a weak instability. A mode can be low because its atoms are heavy, so these shares needn't show which atom is held most loosely.", "At 600 K its phonons are strongly damped. Heat then also shifts their frequencies, which is left out, and can change the value by a third or more.", "A separate calculation of its harmonic spectrum, by frozen waves, found no imaginary mode at its own wavevectors."]}, "run_times": {"this_property": ["Drawing of randomly displaced supercells: 2 s on 4 vCPUs (AMD EPYC).", "r²SCAN single point, 68 runs: from 7 s (88 atoms, 2 k-points) to 32 s (110 atoms, 2×2×2 k-mesh) on 16 vCPUs (AMD EPYC), summing to 16 min.", "r²SCAN DFPT permittivity and Born charges with their ground state (22 atoms, 36 k-points, further k-points of its own for the field's response): 57 s on 16 vCPUs (AMD EPYC).", "phono3py and FourPhonon, phonon Boltzmann transport with three-phonon scattering and randomly sampled four-phonon processes, after a fit of force constants to given forces (22 atoms, 343 three-phonon q-points): 2.7 min on 16 vCPUs (Intel Xeon).", "Together these used 5.1 vCPU-hours."]}}